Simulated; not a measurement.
{"formula": "V2O3", "space_group": "R-3c", "property": "magnetic order and moments", "units": {"net spin moment": "μB per formula unit", "spin moment of V": "μB"}, "notes": ["An atom's calculated moment is the spin within a sphere whose radius is about 0.4 of its shortest bond. That isn't what is measured: in an ionic crystal it leaves out part of the ion's spin, a tenth in one test. So no difference from a measured moment is worked out.", "The measured volume is a single paper's, mostly at room temperature, and other papers' can differ from it by 1 or 2%.", "A ground state's magnetic order is among collinear orders.", "A ground state's net spin moment is of the spins alone.", "A ground state's spin moment of V is of the spin within an atomic sphere.", "A hybrid's magnetic order is among a few collinear orders from r²SCAN's search.", "The starting structure is a measured one from the Crystallography Open Database, with 10 atoms in the primitive cell.", "The ground states with a U are in PBE+U (U = 2.4 eV on V) and r²SCAN+U (U = 1 eV on V).", "Each ground state has the lowest of a few collinear magnetic orders, which needn't be the real crystal's.", "A method without structure_from relaxed the crystal itself. Its time sums all of its runs on this crystal, with any search of magnetic orders. A method with structure_from starts from that ground state, whose runs its time leaves out, and so does one with relaxed_again_from, which then relaxes the crystal by its own method. Runs on elements and free atoms, which many crystals share, are mostly left out too. Machines differ, so like runs' times can differ severalfold. K-points are counted before symmetry."], "notes_on_several_methods": [{"methods": ["AM05", "BLYP", "PBE", "PBEsol", "revPBE", "RPBE", "BEEF-vdW", "optB86b-vdW", "optB88-vdW", "PBE+D3", "rev-vdW-DF2", "revPBE+D3", "rVV10", "vdW-DF-cx", "vdW-DF2", "vdW-DF3-opt2", "revTPSS", "r²SCAN", "r²SCAN+D3", "r²SCAN+D4", "r²SCAN+rVV10"], "note": "The ground state's runs didn't search the filling of the open d or f shell, so a state of lower energy, perhaps with a gap, may have been missed."}], "caution": "Some of these results are doubtful; see the notes after them.", "calculated": {"the local density approximation": [{"method": "LDA", "program": "our DFT code", "values": {"magnetic order": "none", "net spin moment": 0.0, "spin moment of V": 0.0}, "volume_above_measured_percent": -10.4, "vCPU_hours": 6.6, "longest_run": "Our DFT code, LDA relaxation, unconverged (20 atoms, 200 k-points, spin-polarised, 33 steps): 8.0 min on 16 vCPUs (AMD EPYC)", "notes_on_the_results": {"notes": ["Its relaxed structure has space group C2/c."]}}], "GGAs": [{"method": "AM05", "program": "VASP 6.6.1", "values": {"magnetic order": "ferromagnetic", "net spin moment": 2.17, "spin moment of V": 0.8}, "volume_above_measured_percent": -5.2}, {"method": "BLYP", "program": "our DFT code", "qualified_as": {"magnetic order": "undecided", "net spin moment": "in its own antiferromagnetic order"}, "caution": "Some of these results are doubtful; see the notes after them.", "values": {"magnetic order": "antiferromagnetic", "net spin moment": 0.0, "spin moment of V": 1.22}, "volume_above_measured_percent": 3.6, "vCPU_hours": 4.2, "longest_run": "Our DFT code, BLYP single point (10 atoms, 1,024 k-points, spin-polarised): 3.2 min on 4 vCPUs (AMD EPYC)"}, {"method": "PBE", "program": "VASP 6.6.1", "qualified_as": {"net spin moment": "in its own antiferromagnetic order"}, "values": {"magnetic order": "antiferromagnetic", "net spin moment": 0.0, "spin moment of V": 1.14}, "volume_above_measured_percent": 0.0}, {"method": "PBE", "program": "our DFT code", "qualified_as": {"net spin moment": "in its own antiferromagnetic order"}, "values": {"magnetic order": "antiferromagnetic", "net spin moment": 0.0, "spin moment of V": 1.14}, "volume_above_measured_percent": -0.1, "vCPU_hours": 17, "longest_run": "Our DFT code, PBE relaxation (20 atoms, 200 k-points, spin-polarised, 8 steps): 8.2 min on 16 vCPUs (Intel Xeon)"}, {"method": "PBEsol", "program": "our DFT code", "values": {"magnetic order": "ferromagnetic", "net spin moment": 2.19, "spin moment of V": 0.81}, "volume_above_measured_percent": -5.2, "vCPU_hours": 4.2, "longest_run": "Our DFT code, PBEsol relaxation (20 atoms, 200 k-points, spin-polarised, 10 steps): 3.6 min on 16 vCPUs (AMD EPYC)"}, {"method": "PBEsol", "program": "VASP 6.6.1", "values": {"magnetic order": "ferromagnetic", "net spin moment": 2.19, "spin moment of V": 0.81}, "volume_above_measured_percent": -5.1}, {"method": "revPBE", "program": "our DFT code", "qualified_as": {"magnetic order": "undecided", "net spin moment": "in its own antiferromagnetic order"}, "caution": "Some of these results are doubtful; see the notes after them.", "values": {"magnetic order": "antiferromagnetic", "net spin moment": 0.0, "spin moment of V": 1.22}, "volume_above_measured_percent": 2.2, "vCPU_hours": 4.9, "longest_run": "Our DFT code, revPBE relaxation (20 atoms, 200 k-points, spin-polarised, 10 steps): 4.2 min on 16 vCPUs (AMD EPYC)"}, {"method": "RPBE", "program": "our DFT code", "qualified_as": {"magnetic order": "undecided", "net spin moment": "in its own antiferromagnetic order"}, "caution": "Some of these results are doubtful; see the notes after them.", "values": {"magnetic order": "antiferromagnetic", "net spin moment": 0.0, "spin moment of V": 1.25}, "volume_above_measured_percent": 3.1, "vCPU_hours": 2.8, "longest_run": "Our DFT code, RPBE relaxation (20 atoms, 200 k-points, spin-polarised, 6 steps): 2.6 min on 16 vCPUs (AMD EPYC)"}], "GGAs with dispersion forces": [{"method": "BEEF-vdW", "program": "VASP 6.6.1", "qualified_as": {"magnetic order": "undecided", "net spin moment": "in its own antiferromagnetic order"}, "caution": "Some of these results are doubtful; see the notes after them.", "values": {"magnetic order": "antiferromagnetic", "net spin moment": 0.0, "spin moment of V": 1.3}, "volume_above_measured_percent": 2.3}, {"method": "optB86b-vdW", "program": "VASP 6.6.1", "qualified_as": {"magnetic order": "undecided", "net spin moment": "in its own antiferromagnetic order"}, "values": {"magnetic order": "antiferromagnetic", "net spin moment": 0.0, "spin moment of V": 1.07}, "volume_above_measured_percent": -2.3}, {"method": "optB88-vdW", "program": "VASP 6.6.1", "qualified_as": {"net spin moment": "in its own antiferromagnetic order"}, "values": {"magnetic order": "antiferromagnetic", "net spin moment": 0.0, "spin moment of V": 1.14}, "volume_above_measured_percent": -0.8}, {"method": "PBE+D3", "program": "our DFT code", "qualified_as": {"net spin moment": "in its own antiferromagnetic order"}, "values": {"magnetic order": "antiferromagnetic", "net spin moment": 0.0, "spin moment of V": 1.08}, "volume_above_measured_percent": -2.5, "vCPU_hours": 4.1, "longest_run": "Our DFT code, PBE+D3 relaxation (20 atoms, 256 k-points, spin-polarised, 7 steps): 4.1 min on 16 vCPUs (Intel Xeon)"}, {"method": "rev-vdW-DF2", "program": "VASP 6.6.1", "qualified_as": {"magnetic order": "undecided", "net spin moment": "in its own antiferromagnetic order"}, "values": {"magnetic order": "antiferromagnetic", "net spin moment": 0.0, "spin moment of V": 1.06}, "volume_above_measured_percent": -2.1}, {"method": "revPBE+D3", "program": "our DFT code", "qualified_as": {"net spin moment": "in its own antiferromagnetic order"}, "values": {"magnetic order": "antiferromagnetic", "net spin moment": 0.0, "spin moment of V": 1.12}, "volume_above_measured_percent": -2.6, "vCPU_hours": 16, "longest_run": "Our DFT code, revPBE+D3 relaxation (20 atoms, 200 k-points, spin-polarised, 9 steps): 13 min on 16 vCPUs (AMD EPYC)"}, {"method": "rVV10", "program": "VASP 6.6.1", "qualified_as": {"net spin moment": "in its own antiferromagnetic order"}, "values": {"magnetic order": "antiferromagnetic", "net spin moment": 0.0, "spin moment of V": 1.16}, "volume_above_measured_percent": 1.7}, {"method": "vdW-DF-cx", "program": "VASP 6.6.1", "qualified_as": {"magnetic order": "undecided"}, "values": {"magnetic order": "ferromagnetic", "net spin moment": 2.21, "spin moment of V": 0.82}, "volume_above_measured_percent": -4.4}, {"method": "vdW-DF2", "program": "VASP 6.6.1", "qualified_as": {"magnetic order": "undecided", "net spin moment": "in its own antiferromagnetic order"}, "caution": "Some of these results are doubtful; see the notes after them.", "values": {"magnetic order": "antiferromagnetic", "net spin moment": 0.0, "spin moment of V": 1.28}, "volume_above_measured_percent": 6.4, "notes_on_the_results": {"notes": ["The order that is lowest in the list has no final run to set against this one, so the pattern of the opposed spins is in doubt."]}}, {"method": "vdW-DF3-opt2", "program": "VASP 6.6.1", "qualified_as": {"magnetic order": "undecided"}, "values": {"magnetic order": "ferromagnetic", "net spin moment": 2.21, "spin moment of V": 0.83}, "volume_above_measured_percent": -3.6}], "meta-GGAs": [{"method": "LAK", "program": "VASP 6.6.1", "qualified_as": {"magnetic order": "undecided", "net spin moment": "in its own antiferromagnetic order"}, "caution": "Some of these results are doubtful; see the notes after them.", "values": {"magnetic order": "antiferromagnetic", "net spin moment": 0.0, "spin moment of V": 1.45}, "volume_above_measured_percent": 4.8}, {"method": "MS2", "program": "VASP 6.6.1", "qualified_as": {"magnetic order": "undecided", "net spin moment": "in its own antiferromagnetic order"}, "caution": "Some of these results are doubtful; see the notes after them.", "values": {"magnetic order": "antiferromagnetic", "net spin moment": 0.0, "spin moment of V": 1.4}, "volume_above_measured_percent": 1.8, "notes_on_the_results": {"notes": ["Started afresh as the opposed orders were, parallel spins lie at −792 meV per V too, with another filling of the orbitals. So the differences from parallel spins in the list aren't couplings of the spins and aren't counted as such, and the order is in doubt."]}}, {"method": "revTPSS", "program": "VASP 6.6.1", "qualified_as": {"magnetic order": "undecided", "net spin moment": "in its own antiferromagnetic order"}, "caution": "Some of these results are doubtful; see the notes after them.", "values": {"magnetic order": "antiferromagnetic", "net spin moment": 0.0, "spin moment of V": 1.2}, "volume_above_measured_percent": -0.7}, {"method": "r²SCAN", "program": "our DFT code", "qualified_as": {"magnetic order": "undecided", "net spin moment": "in its own antiferromagnetic order"}, "notes": ["In our tests r²SCAN made most magnetic metals' net moments too large, a few by over half. A weak moment can be several times too large, and even a large one may not be real."], "values": {"magnetic order": "antiferromagnetic", "net spin moment": 0.0, "spin moment of V": 1.37}, "volume_above_measured_percent": 0.3, "vCPU_hours": 5.0, "longest_run": "Our DFT code, r²SCAN relaxation (20 atoms, 200 k-points, spin-polarised, 8 steps): 3.2 min on 16 vCPUs (AMD EPYC)"}, {"method": "r²SCAN", "program": "VASP 6.6.1", "qualified_as": {"magnetic order": "undecided", "net spin moment": "in its own antiferromagnetic order"}, "notes": ["In our tests r²SCAN made most magnetic metals' net moments too large, a few by over half. A weak moment can be several times too large, and even a large one may not be real."], "values": {"magnetic order": "antiferromagnetic", "net spin moment": 0.0, "spin moment of V": 1.37}, "volume_above_measured_percent": 0.4}, {"method": "r²SCAN", "program": "ABINIT 10.8.3", "qualified_as": {"net spin moment": "in its own antiferromagnetic order"}, "notes": ["In our tests r²SCAN made most magnetic metals' net moments too large, a few by over half. A weak moment can be several times too large, and even a large one may not be real."], "values": {"magnetic order": "antiferromagnetic", "net spin moment": 0.0, "spin moment of V": 1.38}, "volume_above_measured_percent": 0.9}, {"method": "r²SCAN+D3", "program": "our DFT code", "qualified_as": {"magnetic order": "undecided", "net spin moment": "in its own antiferromagnetic order"}, "notes": ["In our tests, without D3, r²SCAN made most magnetic metals' net moments too large, a few by over half. A weak moment can be several times too large, and even a large one may not be real."], "caution": "Some of these results are doubtful; see the notes after them.", "values": {"magnetic order": "antiferromagnetic", "net spin moment": 0.0, "spin moment of V": 1.36}, "volume_above_measured_percent": -0.8, "vCPU_hours": 6.0, "longest_run": "Our DFT code, r²SCAN+D3 relaxation (20 atoms, 200 k-points, spin-polarised, 12 steps): 3.8 min on 16 vCPUs (AMD EPYC)"}, {"method": "r²SCAN+D4", "program": "our DFT code", "qualified_as": {"magnetic order": "undecided", "net spin moment": "in its own antiferromagnetic order"}, "notes": ["In our tests, without D4, r²SCAN made most magnetic metals' net moments too large, a few by over half. A weak moment can be several times too large, and even a large one may not be real."], "caution": "Some of these results are doubtful; see the notes after them.", "values": {"magnetic order": "antiferromagnetic", "net spin moment": 0.0, "spin moment of V": 1.36}, "volume_above_measured_percent": -0.5, "vCPU_hours": 6.5, "longest_run": "Our DFT code, r²SCAN+D4 relaxation (20 atoms, 200 k-points, spin-polarised, 9 steps): 4.7 min on 16 vCPUs (Intel Xeon)"}, {"method": "r²SCAN+rVV10", "program": "our DFT code", "qualified_as": {"magnetic order": "undecided", "net spin moment": "in its own antiferromagnetic order"}, "notes": ["In our tests, without rVV10, r²SCAN made most magnetic metals' net moments too large, a few by over half. A weak moment can be several times too large, and even a large one may not be real."], "caution": "Some of these results are doubtful; see the notes after them.", "values": {"magnetic order": "antiferromagnetic", "net spin moment": 0.0, "spin moment of V": 1.35}, "volume_above_measured_percent": -0.6, "vCPU_hours": 9.5, "longest_run": "Our DFT code, r²SCAN+rVV10 relaxation (20 atoms, 200 k-points, spin-polarised, 9 steps): 5.0 min on 16 vCPUs (AMD EPYC)"}, {"method": "SCAN", "program": "VASP 6.6.1", "qualified_as": {"magnetic order": "undecided", "net spin moment": "in its own antiferromagnetic order"}, "caution": "Some of these results are doubtful; see the notes after them.", "values": {"magnetic order": "antiferromagnetic", "net spin moment": 0.0, "spin moment of V": 1.4}, "volume_above_measured_percent": 1.1, "notes_on_the_results": {"notes": ["The order that is lowest in the list has no final run to set against this one, so the pattern of the opposed spins is in doubt."]}}], "functionals with a Hubbard U": [{"method": "PBE+U", "program": "our DFT code", "qualified_as": {"net spin moment": "in its own antiferromagnetic order"}, "values": {"magnetic order": "antiferromagnetic", "net spin moment": 0.0, "spin moment of V": 1.47}, "volume_above_measured_percent": 5.7, "vCPU_hours": 5.4, "longest_run": "Our DFT code, PBE+U single point (20 atoms, 512 k-points, spin-polarised): 3.9 min on 16 vCPUs (Intel Xeon)", "notes_on_the_results": {"notes": ["Its relaxed structure has space group C2/c."]}}, {"method": "r²SCAN+U", "program": "our DFT code", "qualified_as": {"magnetic order": "undecided", "net spin moment": "in its own antiferromagnetic order"}, "caution": "Some of these results are doubtful; see the notes after them.", "values": {"magnetic order": "antiferromagnetic", "net spin moment": 0.0, "spin moment of V": 1.46}, "volume_above_measured_percent": 2.6, "vCPU_hours": 5.0, "longest_run": "Our DFT code, r²SCAN+U relaxation (10 atoms, 384 k-points, spin-polarised, 9 steps): 2.5 min on 16 vCPUs (Intel Xeon)", "notes_on_the_results": {"notes": ["Its relaxed structure has space group C2/c."]}}], "hybrid functionals": [{"method": "B3LYP", "program": "our DFT code", "qualified_as": {"magnetic order": "undecided", "net spin moment": "in its own antiferromagnetic order"}, "values": {"magnetic order": "antiferromagnetic", "net spin moment": 0.0, "spin moment of V": 1.48}, "volume_above_measured_percent": 4.5, "vCPU_hours": 91, "longest_run": "Our DFT code, B3LYP relaxation (20 atoms, 64 k-points, spin-polarised, 8 steps): 57 min on 16 vCPUs (AMD EPYC)"}, {"method": "HSE06", "program": "our DFT code", "qualified_as": {"magnetic order": "undecided", "net spin moment": "in its own antiferromagnetic order"}, "values": {"magnetic order": "antiferromagnetic", "net spin moment": 0.0, "spin moment of V": 1.48}, "volume_above_measured_percent": 1.8, "vCPU_hours": 89, "longest_run": "Our DFT code, HSE06 relaxation (20 atoms, 64 k-points, spin-polarised, 8 steps): 98 min on 16 vCPUs (Intel Xeon)"}, {"method": "HSE06+D3", "program": "our DFT code", "qualified_as": {"magnetic order": "undecided", "net spin moment": "in its own antiferromagnetic order"}, "values": {"magnetic order": "antiferromagnetic", "net spin moment": 0.0, "spin moment of V": 1.46}, "volume_above_measured_percent": -0.6, "vCPU_hours": 84, "longest_run": "Our DFT code, HSE06+D3 relaxation (20 atoms, 64 k-points, spin-polarised, 8 steps): 82 min on 16 vCPUs (Intel Xeon)"}, {"method": "HSEsol", "program": "our DFT code", "qualified_as": {"magnetic order": "undecided", "net spin moment": "in its own antiferromagnetic order"}, "values": {"magnetic order": "antiferromagnetic", "net spin moment": 0.0, "spin moment of V": 1.44}, "volume_above_measured_percent": -0.9, "vCPU_hours": 111, "longest_run": "Our DFT code, HSEsol relaxation (20 atoms, 64 k-points, spin-polarised, 7 steps): 78 min on 16 vCPUs (Intel Xeon)"}, {"method": "PBE0", "program": "our DFT code", "qualified_as": {"magnetic order": "undecided", "net spin moment": "in its own antiferromagnetic order"}, "values": {"magnetic order": "antiferromagnetic", "net spin moment": 0.0, "spin moment of V": 1.48}, "volume_above_measured_percent": 1.8, "vCPU_hours": 93, "longest_run": "Our DFT code, PBE0 relaxation (20 atoms, 64 k-points, spin-polarised, 9 steps): 82 min on 16 vCPUs (Intel Xeon)"}, {"method": "r²SCAN0", "program": "our DFT code", "qualified_as": {"magnetic order": "undecided", "net spin moment": "in its own antiferromagnetic order"}, "values": {"magnetic order": "antiferromagnetic", "net spin moment": 0.0, "spin moment of V": 1.5}, "volume_above_measured_percent": 1.4, "vCPU_hours": 95, "longest_run": "Our DFT code, r²SCAN0 single point (20 atoms, 64 k-points, spin-polarised): 72 min on 16 vCPUs (Intel Xeon)"}, {"method": "r²SCANh", "program": "our DFT code", "qualified_as": {"magnetic order": "undecided", "net spin moment": "in its own antiferromagnetic order"}, "values": {"magnetic order": "antiferromagnetic", "net spin moment": 0.0, "spin moment of V": 1.45}, "volume_above_measured_percent": 1.5, "vCPU_hours": 100, "longest_run": "Our DFT code, r²SCANh relaxation (20 atoms, 64 k-points, spin-polarised, 9 steps): 56 min on 16 vCPUs (Intel Xeon)"}]}, "without_a_value": [{"methods": ["r²SCAN-L in VASP"], "why": "Our set-up doesn't run it."}, {"methods": ["OFR2 in VASP"], "why": "Our set-up doesn't run it."}], "notes_on_the_results": {"notes_on_several_methods": [{"methods": ["BLYP", "revPBE", "RPBE", "BEEF-vdW", "vdW-DF2", "LAK", "revTPSS", "r²SCAN in our DFT code", "r²SCAN in VASP 6.6.1", "r²SCAN+D3", "r²SCAN+D4", "r²SCAN+rVV10", "SCAN", "r²SCAN+U"], "note": "This order drops a symmetry axis through the V ions, whose partly filled d level can then take a filling of its orbitals that parallel spins may have missed. So its difference from parallel spins may not be a coupling of the spins and isn't counted as one, and the order is in doubt."}]}}